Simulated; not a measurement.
{"formula": "Ca2MgV2O8·2H2O", "space_group": "P-1", "property": "effective masses", "method": {"name": "r²SCAN without spin–orbit coupling or phonons, as the bare bands' conductivity masses, averaged over each edge's carriers at 300 K", "program": "The DFT code and BoltzTraP2 26.3.1"}, "notes": ["A carrier's mass is the harmonic mean over directions.", "The distance to the next band is the least at one k-point, among the states within 0.1 eV of the edge.", "Coordinates of k are in the reciprocal axes of the conventional cell.", "The remaining notes are on the crystal's structure and ground state.", "In our tests on thirteen oxides of pentavalent V, the gap in r²SCAN was from 13% narrower than the measured one to 30% wider, and more often wider."], "caution": "Some of these results are doubtful; see the notes after them.", "values": {"electron_mass_mₑ": 5.4, "electron_masses_by_direction_mₑ": {"at 16° from [110]": 2.9, "at 18° from a": 5.7, "at 4° from the normal to the ab plane": 26}, "electron_density_of_states_mass_mₑ": 5.5, "effective_density_of_conduction_states_at_300_K_per_cm3": 3.3e+20, "conduction_bottom_at": "Γ", "distance_to_the_next_conduction_band_eV": 0.08, "hole_mass_mₑ": 3.6, "hole_masses_by_direction_mₑ": {"at 13° from [10−1]": 2.0, "at 12° from [1−11]": 5.3, "at 14° from the normal to the ac plane": 6.6}, "hole_density_of_states_mass_mₑ": 3.6, "effective_density_of_valence_states_at_300_K_per_cm3": 1.7e+20, "valence_top_at": "zone-boundary point k = (0, 0.5, −0.5)", "distance_to_the_next_valence_band_eV": 0.12}, "structure": {"cell": {"a": 5.607, "b": 5.866, "c": 6.99, "alpha": 108.07, "beta": 97.66, "gamma": 108.79}, "sites": [["Ca", "2i", 0.3481, 0.7022, 0.2345], ["Mg", "1a", 0, 0, 0], ["V", "2i", 0.3282, 0.6638, 0.7557], ["O", "2i", 0.0743, 0.6601, 0.8726], ["O", "2i", 0.078, 0.9534, 0.2744], ["O", "2i", 0.2826, 0.3513, 0.6128], ["O", "2i", 0.3623, 0.8456, 0.6086], ["O", "2i", 0.3942, 0.2387, 0.05], ["H", "2i", 0.0729, 0.1558, 0.6911], ["H", "2i", 0.1632, 0.118, 0.4014]], "relaxed_in": "r²SCAN", "starting_structure": "a calculated one from the Open Quantum Materials Database"}, "ground_state": {"method": "r²SCAN", "program": "dft", "energy_above_hull_meV_per_atom": 0, "magnetic_order": "none"}, "notes_on_the_results": {"on_the_method": {"known_error": "We have no test on bands as narrow as its electrons' and holes', whose masses depend strongly on the functional, and whose real carriers often hop as small polarons."}}, "run_times": {"this_property": ["r²SCAN single point with band energies, 4 runs (19 atoms, 48 k-points): from 6 s (bands at 303 k-points) to 17 s (bands at 320 k-points) on 16 vCPUs, summing to 38 s.", "r²SCAN single point with band energies (19 atoms, 48 k-points, bands at 14 k-points): 17 s on 4 vCPUs (Intel Xeon).", "BoltzTraP2, band interpolation and Boltzmann transport (19 atoms, 9 bands, 413 irreducible k-points): 13 s on 4 vCPUs (AMD EPYC).", "Together these used 12 vCPU-minutes."]}}